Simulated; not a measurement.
{"formula": "CeMnIrSi2", "space_group": "I-4m2", "property": "relaxed structure and formation energy", "method": {"name": "r²SCAN", "program": "dft", "known_error": "On magnetic metals in our tests, it missed measured formation enthalpies by 0.08 eV per atom and volumes by 2% on average. Its competing phases and elements may have used any of our builds. Put on one zero, their energies agreed within 0.13 meV per atom in nine of ten, but about one magnetic run in fifty ended in another state."}, "notes": ["A learned potential took the relaxation's first steps, and DFT finished it. No distortion of lower symmetry was looked for, except any that an order of spins or orbitals brings, so the crystal may be unstable against one.", "The values with spin–orbit coupling rest on a further run, with no atom moved and the spins started along c. All the others leave it out.", "The hull is built from a list of measured and predicted phases of these elements, in the same method. Most of those were relaxed by a learned potential and then loosely by DFT, which in a few left the potential's cell as it was.", "In our tests the cohesive energies of 22 transition metals missed by 0.4 eV per atom on average, and a compound carries its elements' errors in proportion.", "The states at the Fermi level are averaged over about 0.1 eV.", "The formation energy is relative to fcc Ce, antiferromagnetic δ-Mn (lower in r²SCAN than its usual form), fcc Ir and diamond Si.", "Our list of phases has no other structure of this formula, so none was compared.", "r²SCAN leaves the 4f electron of trivalent Ce at the Fermi level, which can make an insulator a metal. A partly filled 4f shell has several states in r²SCAN, and a calculation can end in one that is up to 0.1 eV per atom above the lowest.", "r²SCAN can give a metal moments that are too large, or that the real one lacks, and can choose the wrong order.", "The moment on Ce is the spin alone, without the orbital moment, which opposes the spin and is usually larger."], "caution": "Some of these results are doubtful; see the notes after them.", "structure": {"cell": {"a": 4.043, "c": 10.429}, "sites": [["Ce", "2a", 0, 0, 0], ["Mn", "2c", 0, 0.5, 0.25], ["Ir", "2d", 0, 0.5, 0.75], ["Si", "4e", 0, 0, 0.382]], "relaxed_in": "r²SCAN", "before_relaxation": {"source": "a calculated one from the Alexandria database", "space_group": "I-4m2", "cell": {"a": 4.042, "c": 10.176}, "sites": [["Ce", "2a", 0, 0, 0], ["Mn", "2c", 0, 0.5, 0.25], ["Ir", "2d", 0, 0.5, 0.75], ["Si", "4e", 0, 0, 0.3787]]}}, "values": {"formation_energy_eV_per_atom": -0.906, "energy_above_hull_meV_per_atom": 0, "cohesive_energy_eV_per_atom": 5.64, "band_gap_eV": 0.0, "states_at_fermi_level_per_eV_per_atom": 0.67, "unenhanced_sommerfeld_coefficient_mJ_per_K2_per_mol_of_atoms": 1.58, "density_g_per_cm3": 8.64, "volume_Å3_per_atom": 17.05, "magnetic_order": "antiferromagnetic", "kind_of_order_is_decided_in_this_method": true, "net_moment_μB_per_formula_unit": 0.0, "formation_energy_with_spin_orbit_eV_per_atom": -0.903, "band_gap_with_spin_orbit_eV": 0.0, "states_at_fermi_level_with_spin_orbit_per_eV_per_atom": 0.71, "dimensions_of_bonding": 3, "is_polar": false, "nearest_neighbours_Å": {"Ir–Si": 2.45, "Mn–Si": 2.45, "Ce–Si": 3.11}, "neighbours": {"Ce": "8 Si at 3.11 Å, 4 Mn at 3.30 Å and 4 Ir at 3.30 Å", "Mn": "4 Si at 2.45 Å, 4 Ir at 2.86 Å and 4 Ce at 3.30 Å", "Ir": "4 Si at 2.45 Å, 4 Mn at 2.86 Å and 4 Ce at 3.30 Å", "Si": "2 Mn at 2.45 Å, 2 Ir at 2.45 Å, 1 Si at 2.46 Å and 4 Ce at 3.11 Å"}, "lowest_mixture_of_other_formulas": [{"formula": "CeIr2Si2", "space_group": "P4/nmm", "share_of_atoms": 0.5, "formation_energy_eV_per_atom": -1.128, "structure_is_from": "the Materials Project"}, {"formula": "CeMn2Si2", "space_group": "I4/mmm", "share_of_atoms": 0.5, "formation_energy_eV_per_atom": -0.608, "structure_is_from": "the Materials Project"}], "energy_above_that_mixture_meV_per_atom": -37}, "notes_on_the_results": {"notes": ["The CeIr₂Si₂ in the mixture lies 2 meV per atom below a measured form, which is in space group I4/mmm (COD 1535978).", "The relaxed crystal is itself among the listed phases, one from Alexandria.", "In its magnetic order, a distortion strains the crystal by up to 0.2%, which is averaged out in the structure that is given."]}, "run_times": {"relaxation_and_ground_state": ["The learned potential PET-OMat, first guess at the structure, which DFT may not use (5 atoms): 11 s on 4 vCPUs (AMD EPYC).", "r²SCAN single point, 5 runs (5 atoms, spin-polarised): from 29 s (128 k-points) to 99 s (1,125 k-points) on 4 vCPUs (Intel Xeon), summing to 5.2 min.", "r²SCAN single point (10 atoms, 256 k-points, spin-polarised, light settings): 57 s on 16 vCPUs (Intel Xeon).", "r²SCAN relaxation (5 atoms, 512 k-points, spin-polarised, 5 steps): 4.0 min on 4 vCPUs (Intel Xeon).", "r²SCAN single point (10 atoms, 256 k-points, spin-polarised, light settings): 36 s on 4 vCPUs (Intel Xeon).", "r²SCAN single point, 7 runs (10 atoms, spin-polarised): from 13 s (288 k-points, light settings) to 58 s (576 k-points) on 16 vCPUs (Intel Xeon), summing to 3.0 min.", "r²SCAN relaxation, 2 runs (10 atoms, 240 k-points, spin-polarised): 34 s (5 steps) and 37 s (6 steps) on 16 vCPUs (Intel Xeon).", "r²SCAN single point with band energies (10 atoms, 576 k-points, bands at 369 k-points, spin-polarised): 70 s on 16 vCPUs (Intel Xeon).", "r²SCAN single point with density of states (10 atoms, 144 k-points, 1,152-point k-mesh for the density of states, spin-polarised): 26 s on 16 vCPUs (Intel Xeon).", "r²SCAN+SOC single point with density of states (10 atoms, 144 k-points, 1,152-point k-mesh for the density of states): 92 s on 16 vCPUs (Intel Xeon).", "Together these used 2.9 vCPU-hours."]}}